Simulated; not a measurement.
{"formula": "Rb3TlS3", "space_group": "C2/m", "property": "Bader charges", "method": {"name": "r²SCAN+rVV10, with Bader's analysis of the density", "program": "our DFT code", "known_error": "In our tests on over 100 crystals, our DFT code's and VASP's mean charges of an element differed by 0.01 e in the median, and by about 0.3 e at most, in perchlorates, where our DFT code's match a calculation with all the electrons."}, "notes": ["Sites are numbered by element in the order of the structure's list, and are given only where an element's atoms differ by 0.05 e or more.", "A Bader charge is not an oxidation state: in a salt it's usually smaller, and in an alloy it also counts how the atoms share the space.", "Our own script averages the atoms' charges, and gives any maximum of the density on a bond between two like atoms of a non-metal or metalloid to those atoms.", "The values leave out spin–orbit coupling.", "The remaining notes are on the crystal's structure and ground state.", "The gap in r²SCAN+rVV10 is typically 20 to 30% too narrow, by our tests."], "structure": {"cell": {"a": 9.038, "b": 13.57, "c": 7.864, "beta": 100.51}, "sites": [["Rb", "4g", 0, 0.1748, 0], ["Rb", "4h", 0, 0.2387, 0.5], ["Rb", "4i", 0.3894, 0, 0.147], ["Tl", "4i", 0.1849, 0, 0.6484], ["S", "4i", 0.0994, 0, 0.3145], ["S", "8j", 0.1942, 0.3474, 0.2201]], "relaxed_in": "r²SCAN+rVV10", "starting_structure": "a calculated one from the Open Quantum Materials Database"}, "values": {"mean_charges_e": {"Rb": 0.81, "Tl": 0.84, "S": -1.09}, "charges_of_unlike_sites_e": {"S1": -1.03, "S2": -1.12}, "mean_basin_volumes_Å3": {"Rb": 29.5, "Tl": 24.3, "S": 39.3}}, "ground_state": {"method": "r²SCAN+rVV10", "program": "our DFT code", "energy_above_hull_meV_per_atom": 0, "magnetic_order": "none"}, "notes_on_the_results": {"notes": ["The basins leave out 3% of the cell, where the density is under 0.001 electrons per bohr³."]}, "run_times": {"this_property": ["Our DFT code, r²SCAN+rVV10 single point with Bader charges (14 atoms, 96 k-points): 23 s on 16 vCPUs (Intel Xeon)."]}}